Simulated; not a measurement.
{"formula": "V4SiC2S", "space_group": "P-6m2", "property": "Bader charges", "method": {"name": "r²SCAN, with Bader's analysis of the density", "program": "our DFT code", "known_error": "In our tests on over 100 crystals, our DFT code's and VASP's mean charges of an element differed by 0.01 e in the median, and by about 0.3 e at most, in perchlorates, where our DFT code's match a calculation with all the electrons."}, "notes": ["Sites are numbered by element in the order of the structure's list, and are given only where an element's atoms differ by 0.05 e or more.", "A Bader charge is not an oxidation state: in a salt it's usually smaller, and in an alloy it also counts how the atoms share the space.", "Our own script averages the atoms' charges, and gives any maximum of the density on a bond between two like atoms of a non-metal or metalloid to those atoms.", "Electrons between the atoms, as in an electride, count as an atom's unless the density has a maximum there."], "structure": {"cell": {"a": 3.042, "c": 11.185}, "sites": [["V", "2g", 0, 0, 0.3526], ["V", "2h", "1/3", "2/3", 0.1634], ["Si", "1a", 0, 0, 0], ["C", "2i", "2/3", "1/3", 0.2568], ["S", "1d", "1/3", "2/3", 0.5]], "relaxed_in": "r²SCAN", "starting_structure": "a calculated one from the Open Quantum Materials Database"}, "values": {"mean_charges_e": {"V": 1.35, "Si": -0.77, "C": -1.74, "S": -1.15}, "charges_of_unlike_sites_e": {"V1": 1.44, "V2": 1.26}, "mean_basin_volumes_Å3": {"V": 8.5, "Si": 17.4, "C": 10.9, "S": 16.4}}, "ground_state": {"method": "r²SCAN", "program": "our DFT code", "energy_above_hull_meV_per_atom": 106, "magnetic_order": "none"}, "run_times": {"this_property": ["Our DFT code, r²SCAN single point with Bader charges (8 atoms, 1,280 k-points): 22 s on 4 vCPUs (AMD EPYC)."]}}